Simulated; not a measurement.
{"formula": "RbPaV2O8", "space_group": "P-3m1", "property": "spin–orbit splittings at the band edges", "method": {"name": "r²SCAN with spin–orbit coupling", "program": "dft", "known_error": "In our tests on 11 semiconductors with no atom heavier than tellurium, r²SCAN's split-off energies were typically 5% under the measured ones (in Carrier and Wei, arXiv:cond-mat/0403409), while its gaps are usually too narrow, and its spin splittings have had only one test against measurement (Sakano et al., arXiv:1205.3005)."}, "notes": ["The bands, and so the gap, were made self-consistent with spin–orbit coupling, with no atom moved.", "The crystal has an inversion, which with time reversal keeps every level twofold, so no band's spins are split.", "The remaining notes are on the crystal's structure and ground state.", "Few compounds of Pa have been made, so a missing competing phase is likelier than usual.", "Where empty 5f levels set the gap, that in r²SCAN can be far narrower than a hybrid functional's, and we haven't tested it against measurement."], "values": {"r²SCAN_gap_without_the_coupling_eV": 3.48, "r²SCAN_gap_with_the_coupling_eV": 3.41, "valence_top_at": "Γ", "conduction_bottom_at": "A", "valence_spin_splitting_meV": 0, "valence_spin_splitting_coefficient_α_eV_Å": 0, "conduction_spin_splitting_meV": 0, "conduction_spin_splitting_coefficient_α_eV_Å": 0}, "structure": {"cell": {"a": 5.827, "c": 7.821}, "sites": [["Rb", "1a", 0, 0, 0], ["Pa", "1b", 0, 0, 0.5], ["V", "2d", "1/3", "2/3", 0.2581], ["O", "2d", "1/3", "2/3", 0.0524], ["O", "6i", 0.1698, 0.8302, 0.3319]], "relaxed_in": "r²SCAN", "starting_structure": "a calculated one from the Alexandria database"}, "ground_state": {"method": "r²SCAN", "program": "dft", "energy_above_hull_meV_per_atom": 0, "magnetic_order": "none"}, "notes_on_the_results": {"notes": ["Without the coupling, the conduction edge at A has three levels within 291 meV. With it, the second pair of levels there lies 79 meV higher than the first, and the third 434 meV higher. The closest fit to one threefold level has a split-off energy of 270 meV, with the reverse of the coupling's sign in p orbitals. That doesn't count as a value, since they may be unrelated f levels of Pa.", "Without the coupling, the valence edge isn't a threefold level that lies clear of the other bands, so it gets no split-off energy."]}, "run_times": {"this_property": ["r²SCAN+SOC single point with band energies (12 atoms, 48 k-points, with a search for the band edges over many further k-points): 9 s on 16 vCPUs (Intel Xeon)."]}}